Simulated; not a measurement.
{"title": "HF breaking the Si–O back bond of (*O)₃SiF, on α-cristobalite SiO₂(101) with 4.9 single silanols per nm²", "sort": "cleavage of a back bond", "process": "chemical etching, by neutral molecules or atoms in a vacuum, with no ions, light or solvent", "equation": "(*O)₃SiF + HF(g) → (*O)₂SiF₂ + *OH", "notation": "A star marks an atom that is bound to the rest of the solid, a dot a dangling bond, and (g) one molecule or atom in the gas.", "surface": "α-cristobalite SiO₂(101) with 4.9 single silanols per nm². On the reacting Si atom, F took the place of OH.", "molecules": ["HF, hydrogen fluoride"], "series": [{"series": "A molecule breaks one of a surface atom's bonds (the proton's relay: none; the surface: α-cristobalite SiO₂(101) with 4.9 single silanols per nm²; the site: 1; the bond: to *O (a back bond); the atom's end groups: F; the atom's bonds to the solid: 3)", "what_changes": "the etchant", "here": "HF"}, {"series": "A molecule breaks one of a surface atom's bonds (the etchant: HF; the surface: α-cristobalite SiO₂(101) with 4.9 single silanols per nm²; the site: 1; the bond: to *O (a back bond); the atom's end groups: F; the atom's bonds to the solid: 3)", "what_changes": "the proton's relay", "here": "none"}, {"series": "A molecule breaks one of a surface atom's bonds (the etchant: HF; the proton's relay: none; the surface: α-cristobalite SiO₂(101) with 4.9 single silanols per nm²; the site: 1; the bond: to *O (a back bond); the atom's bonds to the solid: 3)", "what_changes": "the atom's end groups", "here": "F"}, {"series": "A molecule breaks one of a surface atom's bonds (the etchant: HF; the proton's relay: none; the surface: α-cristobalite SiO₂(101) with 4.9 single silanols per nm²; the site: 1; the bond: to *O (a back bond); the atom's end groups: F; the atom's bonds to the solid: 3)", "what_changes": "the reacting element", "here": "Si"}, {"series": "A molecule breaks one of a surface atom's bonds (the etchant: HF; the proton's relay: none; the surface: α-cristobalite SiO₂(101) with 4.9 single silanols per nm²; the site: 1; the atom's end groups: F; the atom's bonds to the solid: 3; the kind of bond: one to the solid)", "what_changes": "the atom's replaced neighbours, and where an atom has unlike bonds the one that breaks", "here": "none, bond to *O (a back bond)"}, {"series": "A molecule breaks one of a surface atom's bonds (the etchant: HF; the proton's relay: none; the surface: α-cristobalite SiO₂(101) with 4.9 single silanols per nm²; the site: 1; the bond: to *O (a back bond); the atom's end groups: F; the atom's bonds to the solid: 3)", "what_changes": "the strain, in %", "here": "0"}, {"series": "A molecule breaks one of a surface atom's bonds (the etchant: HF; the proton's relay: none; the atom's end groups: F; the atom's bonds to the solid: 3; the kind of bond: one to the solid)", "what_changes": "the surface and its site, and where an atom has unlike bonds the one that breaks", "here": "α-cristobalite SiO₂(101) with 4.9 single silanols per nm²; site 1; (*O)₃SiF; bond to *O (a back bond)"}, {"series": "A molecule breaks one of a surface atom's bonds (the etchant: HF; the proton's relay: none; the surface: α-cristobalite SiO₂(101) with 4.9 single silanols per nm²; the site: 1; the atom's end groups at first: F; the kind of bond: one to the solid; the earlier steps' gas: HF)", "what_changes": "the number of earlier steps on that atom", "here": "0, (*O)₃SiF, bond to *O (a back bond)"}, {"series": "A molecule breaks one of a surface atom's bonds (the etchant: HX; the proton's relay: none; the surface: α-cristobalite SiO₂(101) with 4.9 single silanols per nm²; the site: 1; the bond: to *O (a back bond); the atom's end groups: X; the atom's bonds to the solid: 3)", "what_changes": "the halogen X", "here": "F"}], "method": {"slab": "The slab was cut from the bulk crystal, with two sheets of tetrahedra. Its lowest layers are held at the bulk's places, and their cut bonds are capped with H. Its top was annealed with the learned potential PET-MAD-S 1.6, and r²SCAN+rVV10 then chose among several forms. For this record DFT relaxed all but the 40 held atoms of the slab's 111 (Si₃₂H₁₅O₆₃F), in a periodic cell of 12.86 by 12.86 Å at 99° (1.63 nm²) that is 22.5 Å high.", "dft": "Plane-wave PAW DFT, with a cutoff of 570 eV (around which the plane waves fade out), the Γ point alone, Gaussian smearing of 0.01 eV and a dipole correction. Each gas is one molecule in a box, at the same cutoff. Structures were converged on r²SCAN+rVV10's own forces, to 0.03 eV/Å unless a doubt says otherwise, by our optimiser, in which a learned potential only chooses the next point. Each energy is then a single point with a search for lower electronic states, magnetic ones included. The values in HSE06-D3(BJ), rev-vdW-DF2, RPBE and ωB97M-V are such single points on r²SCAN+rVV10's structures, and not those methods' own minima or saddles. RPBE has no dispersion term, so can put a state that dispersion binds, as it does a large adsorbed molecule, far too high.", "search": "Paths were searched with the potential PET-MAD (PET-MAD-S 1.6, learned from r²SCAN without spin), with D3(BJ) added. From 3 choices of reacting atoms it relaxed 158 poses with the bonds half made, tried to climb from 8 of them to saddles, and drove the bonds from 16 other starts, and found 19 paths, repeats included. 4 of the lowest paths were then tried in DFT. The record gives one that runs downhill from the gas if there is one, and otherwise the lowest, preferring those without side reactions. Each saddle has a negative curvature in DFT, and was followed down on both sides. A lower path, or another reaction altogether, may exist. Any barrier between the gas and the path's start wasn't searched for in DFT. Beside those counts, a second search from 39 new starts, with another learned potential, offered DFT one further path. The lowest product was also sought by a second search, from new starts.", "clusters": "A value “on a cluster” is the slab's in ωB97M-V, plus the named method's less ωB97M-V's on H6F2O3Si2, which is cut from each structure around the reacting atoms, with H on its 5 cut bonds. A gas is its own cluster. Those runs are the DFT code's, all-electron and scalar-relativistic, with the functionals in x2c-TZVPPall with added diffuse functions, and with no counterpoise correction. CCSD(T) is on restricted Hartree–Fock orbitals, with a frozen core and frozen natural orbitals, in x2c-TZVPPall, and MP2 adds the step to x2c-QZVPPall with diffuse functions, without extrapolating. Whatever the cluster leaves out, such as most of a molecule's binding by dispersion, stays the hybrid's. As a test of the cut, the change from r²SCAN+rVV10 to ωB97M-V in the barrier differs by 0.05 eV between cluster and slab, or 3% of that value. The lowest product has a cluster of its own, around its reacting atoms and any other changed bonds, which is cut from the surface before the step too. No test of that cut is given.", "zero_point_terms": "They are harmonic, from the vibrations of 8 atoms at and around the reacting bonds, with all the others held.", "warnings": "The optimiser's points go through the program's interface for dynamics, which can warn of a trajectory's energy whenever the search jumps to an unrelated structure. A real change of electronic state at a given structure shows against its single point, and is then listed as a doubt."}, "known_errors": ["Where 17 saddles from the same search were set against experiments, mostly for small molecules on silicon and metals, r²SCAN+rVV10's energy from the gas was off by 0.38 eV on average (70% of their mean size), and too low in 16. Against seven measured activation energies of eliminations from silanes, halodisilanes and germanes in the gas, r²SCAN+rVV10 with zero-point terms was off by 0.18 eV on average (8%), and missed our mark on the changes between like reactions (0.28 eV off, or about 100% of their mean size). On those molecules ωB97M-V (7%) and CCSD(T) (5%) met our marks. The highest step of one atom's removal didn't predict the measured activation energies of eight whole etches of Si and SiO₂, and missed our mark. Three of those, all by halogens or their atoms, had a stage for which no path to a stable product was found, and the other five were off by 0.8 eV on average (about 80%).", "In a random 44 steps with a whole barrier, a harder search from another seed moved that by a mean 0.04 eV (3%), and lowered no highest saddle by over 0.05 eV, but in two it found only a barrier 0.3 or 0.5 eV (5 or 48%) higher. Of eight with a partial or stray path, it lowered one by 1.05 eV (75% of those barriers' mean). Of 11 with no barrier, it gave a saddle in one. ", "Energies are electronic ones, extrapolated to no smearing, with no zero-point, thermal or entropy terms and no spin–orbit coupling. They hold for this slab and coverage, and the slab's size wasn't varied for this case."], "reacting_bonds": {"mechanism_searched": "The reacting Si atom gains F, and the O atom from which it parts gains H.", "site_and_mechanism": "directly", "bonds_to_form": ["Si81–F112", "O85–H113"], "bonds_to_break": ["F112–H113", "Si81–O85"]}, "outcome": "One saddle was found on the path.", "values": [{"quantity": "barrier", "definition": "The energy of the saddle less that of the adsorbed complex. The path itself starts 0.25 eV above the latter, and no barrier between those two was calculated.", "eV": {"r²SCAN+rVV10": 1.52, "CCSD(T) on a cluster": 1.71, "HSE06-D3(BJ)": 1.61, "rev-vdW-DF2": 1.5, "RPBE": 1.59, "ωB97M-V": 1.6}, "agreement": "The slab's 4 methods with dispersion span 0.11 eV, or 7% of r²SCAN+rVV10's value.", "zero_point_term_to_add_eV": {"r²SCAN+rVV10": -0.08}}, {"quantity": "saddle's energy from the gas", "definition": "The energy of the saddle less that of the reactants apart. It's negative where the saddle lies below the gas's level.", "eV": {"r²SCAN+rVV10": 0.85, "CCSD(T) on a cluster": 1.11, "HSE06-D3(BJ)": 0.99, "rev-vdW-DF2": 0.88, "RPBE": 1.23, "ωB97M-V": 0.99}, "agreement": "The slab's 4 methods with dispersion agree on the sign, and span 0.14 eV, or 16% of r²SCAN+rVV10's value. RPBE, without dispersion, has the same sign as r²SCAN+rVV10.", "zero_point_term_to_add_eV": {"r²SCAN+rVV10": 0.0}}, {"quantity": "reverse barrier", "definition": "The energy of the saddle less that of the path's end.", "eV": {"r²SCAN+rVV10": 0.8, "CCSD(T) on a cluster": 0.94, "HSE06-D3(BJ)": 0.76, "rev-vdW-DF2": 0.64, "RPBE": 0.51, "ωB97M-V": 0.87}, "agreement": "The slab's 4 methods with dispersion span 0.23 eV, or 29% of r²SCAN+rVV10's value.", "zero_point_term_to_add_eV": {"r²SCAN+rVV10": -0.1}}, {"quantity": "adsorption energy", "definition": "The energy of the adsorbed complex less that of the reactants apart. It's negative where the gas binds, before it reacts. Only places near the reacting sites were searched.", "eV": {"r²SCAN+rVV10": -0.67, "CCSD(T) on a cluster": -0.6, "HSE06-D3(BJ)": -0.62, "rev-vdW-DF2": -0.62, "RPBE": -0.36, "ωB97M-V": -0.61}, "agreement": "The slab's 4 methods with dispersion agree on the sign, and span 0.06 eV, or 9% of r²SCAN+rVV10's value. RPBE, without dispersion, has the same sign as r²SCAN+rVV10.", "zero_point_term_to_add_eV": {"r²SCAN+rVV10": 0.08}}, {"quantity": "reaction energy", "definition": "The energy of the path's end less that of the reactants apart. It's negative where the step releases energy. The product is the minimum in which this path ends, and may not be the lowest.", "eV": {"r²SCAN+rVV10": 0.05, "CCSD(T) on a cluster": 0.17, "HSE06-D3(BJ)": 0.22, "rev-vdW-DF2": 0.24, "RPBE": 0.72, "ωB97M-V": 0.12}, "agreement": "The slab's 4 methods with dispersion agree on the sign, and span 0.19 eV. RPBE, without dispersion, has the same sign as r²SCAN+rVV10.", "zero_point_term_to_add_eV": {"r²SCAN+rVV10": 0.1}}, {"quantity": "reaction energy to the lowest product found", "definition": "The same equation's energy, to the lowest product of a separate search over sites and conformers, which a learned potential proposed and DFT relaxed. No path to that product was calculated. This case's series take this value. Its route or site: directly. In it O57 is bonded to H113 and Si53; Si81 is bonded to F112, F111, O78 and O85; F112 is bonded to Si81; H113 is bonded to O57.", "eV": {"r²SCAN+rVV10": -0.47, "CCSD(T) on a cluster": -0.36, "HSE06-D3(BJ)": -0.32, "rev-vdW-DF2": -0.35, "RPBE": -0.06, "ωB97M-V": -0.41}, "agreement": "The slab's 4 methods with dispersion agree on the sign, and span 0.15 eV, or 32% of r²SCAN+rVV10's value. RPBE, without dispersion, has the same sign as r²SCAN+rVV10."}], "rate_constants": {"about": "log₁₀ of rates in s⁻¹ over one saddle at one site, by harmonic transition-state theory. Each takes its method's energies, and r²SCAN+rVV10's quantum vibrations of the atoms that the zero-point terms cover, with those under 50 cm⁻¹ raised to that. The spread is that of the methods with dispersion. It isn't the whole error, since tunnelling, other paths, anharmonic motion and the other atoms' entropy are left out. None is given where a barrier is too low for the theory, or from a molecule that the method binds by under 3kT. They haven't been checked against measurements, and aren't rates of growth or etching.", "tables": [{"of": "From the gas over the saddle. It's for a free site and an ideal gas at 1 Torr, and holds while adsorbed molecules mostly desorb again. None is given where they would mostly fill the site.", "rates": [{"celsius": 25, "log10_per_second": {"r²SCAN+rVV10": null, "CCSD(T) on a cluster": -15.9, "HSE06-D3(BJ)": -13.8, "rev-vdW-DF2": -12.0, "RPBE": -17.9, "ωB97M-V": -13.8}}, {"celsius": 250, "log10_per_second": {"r²SCAN+rVV10": -5.5, "CCSD(T) on a cluster": -8.0, "HSE06-D3(BJ)": -6.9, "rev-vdW-DF2": -5.8, "RPBE": -9.2, "ωB97M-V": -6.8}, "spread_in_decades": 2.5}, {"celsius": 600, "log10_per_second": {"r²SCAN+rVV10": -2.3, "CCSD(T) on a cluster": -3.8, "HSE06-D3(BJ)": -3.1, "rev-vdW-DF2": -2.4, "RPBE": -4.4, "ωB97M-V": -3.1}, "spread_in_decades": 1.5}]}, {"of": "From the adsorbed complex over the saddle. The molecule can desorb instead, so this doesn't rank gases by how readily they react.", "rates": [{"celsius": 25, "log10_per_second": {"r²SCAN+rVV10": -12.3, "CCSD(T) on a cluster": -15.4, "HSE06-D3(BJ)": -13.7, "rev-vdW-DF2": -11.8, "RPBE": -13.4, "ωB97M-V": -13.5}, "spread_in_decades": 3.6}, {"celsius": 250, "log10_per_second": {"r²SCAN+rVV10": -1.8, "CCSD(T) on a cluster": -3.5, "HSE06-D3(BJ)": -2.6, "rev-vdW-DF2": -1.5, "RPBE": -2.4, "ωB97M-V": -2.5}, "spread_in_decades": 2.0}, {"celsius": 600, "log10_per_second": {"r²SCAN+rVV10": 3.8, "CCSD(T) on a cluster": 2.7, "HSE06-D3(BJ)": 3.3, "rev-vdW-DF2": 4.0, "RPBE": 3.4, "ωB97M-V": 3.4}, "spread_in_decades": 1.3}]}, {"of": "Backwards from the path's end over the saddle.", "rates": [{"celsius": 25, "log10_per_second": {"r²SCAN+rVV10": 0.6, "CCSD(T) on a cluster": -1.6, "HSE06-D3(BJ)": 1.3, "rev-vdW-DF2": 3.4, "RPBE": 5.6, "ωB97M-V": -0.4}, "spread_in_decades": 5.0}, {"celsius": 250, "log10_per_second": {"r²SCAN+rVV10": 5.8, "CCSD(T) on a cluster": 4.5, "HSE06-D3(BJ)": 6.1, "rev-vdW-DF2": 7.3, "RPBE": 8.6, "ωB97M-V": 5.2}, "spread_in_decades": 2.8}, {"celsius": 600, "log10_per_second": {"r²SCAN+rVV10": 8.5, "CCSD(T) on a cluster": 7.7, "HSE06-D3(BJ)": 8.7, "rev-vdW-DF2": 9.4, "RPBE": 10.2, "ωB97M-V": 8.1}, "spread_in_decades": 1.7}]}]}, "states": {"about": "All of these are r²SCAN+rVV10's, unless a key names another method. An atom's number is its place in the cell, and a bonded neighbour is any atom within about 1.3 times the sum of the covalent radii, which at a saddle can be a mere contact. Energies count from the surface before the step, with any arriving gas far away. An imaginary wavenumber is from DFT's curvature along a direction that the optimiser's model gave, so its size is a lower limit. Stiff vibrations are the harmonic ones above 1300 cm⁻¹, of the atoms around the reacting bonds alone. A slab's gap and edges are those of the whole thin slab at its k-points, surface states and underside included, so they aren't the material's own. Where a molecule has no bound empty level, its LUMO is a state of its box. The dipole is the whole cell's, and is positive where its positive end is on top.", "in_order": [{"state": "the surface before the step", "is": "a minimum", "lengths_Å": {"Si81–O85": 1.61}, "bonded_neighbours_Å": {"Si81": "F111 1.57, O85 1.61, O57 1.61, O78 1.61", "O85": "Si81 1.61, Si61 1.62"}, "bader_charges_e": {"Si81": 3.37, "O85": -1.68}, "gap_eV": {"r²SCAN+rVV10": 6.7, "HSE06-D3(BJ)": 7.78}, "band_edges_from_the_vacuum_eV": {"r²SCAN+rVV10": {"highest_filled": -8.22, "lowest_empty": -1.52}, "HSE06-D3(BJ)": {"highest_filled": -9.14, "lowest_empty": -1.36}}, "dipole_e_Å": -0.06, "angles_deg": {"Si81–O85–Si61": 141}}, {"state": "the arriving gas", "is": "a molecule of HF", "lengths_Å": {"F112–H113": 0.92}, "stiff_vibrations_per_cm": [4095], "bonded_neighbours_Å": {"F112": "H113 0.92", "H113": "F112 0.92"}, "bader_charges_e": {"F112": -0.72, "H113": 0.72}, "homo_lumo_gap_eV": {"r²SCAN+rVV10": 9.73, "HSE06-D3(BJ)": 10.74}}, {"state": "the adsorbed complex", "is": "a minimum off the path, the lowest that was found with the gas whole, which may lie at another site", "energy_eV": -0.67, "lengths_Å": {"F112–H113": 0.95, "H113–O97": 1.66, "F112–H102": 1.84}, "stiff_vibrations_per_cm": [3429], "bonded_neighbours_Å": {"O97": "H101 0.97, Si73 1.64", "H102": "O98 0.97", "F112": "H113 0.95", "H113": "F112 0.95"}, "bader_charges_e": {"O97": -1.45, "H102": 0.66, "F112": -0.77, "H113": 0.74, "sum over the atoms from the gas": -0.03}, "gap_eV": {"r²SCAN+rVV10": 6.68, "HSE06-D3(BJ)": 7.79}, "dipole_e_Å": -0.27}, {"state": "the path's start", "is": "a minimum", "energy_eV": -0.42, "lengths_Å": {"Si81–F112": 3.64, "O85–H113": 1.75, "F112–H113": 0.94, "Si81–O85": 1.63}}, {"state": "the saddle", "is": "a saddle", "energy_eV": 0.85, "lengths_Å": {"Si81–F112": 1.9, "O85–H113": 1.14, "F112–H113": 1.23, "Si81–O85": 1.76}, "angles_deg": {"H113–F112–Si81": 75, "O85–Si81–F112": 72, "F112–H113–O85": 130, "Si81–O85–H113": 83}, "imaginary_wavenumber_per_cm": 630, "stiff_vibrations_per_cm": [2023], "bonded_neighbours_Å": {"Si81": "F111 1.60, F112 1.90, O78 1.61, O57 1.65, O85 1.76", "O85": "H113 1.14, Si61 1.66, Si81 1.76", "F112": "H113 1.23, Si81 1.90", "H113": "O85 1.14, F112 1.23"}, "bader_charges_e": {"Si81": 3.37, "O85": -1.59, "F112": -0.8, "H113": 0.68, "sum over the atoms from the gas": -0.11}, "gap_eV": {"r²SCAN+rVV10": 6.52, "HSE06-D3(BJ)": 7.63}, "dipole_e_Å": -0.14}, {"state": "the path's end", "is": "a minimum", "energy_eV": 0.05, "lengths_Å": {"Si81–F112": 1.58, "O85–H113": 0.96, "F112–H113": 2.06, "Si81–O85": 2.58}, "stiff_vibrations_per_cm": [3851], "bonded_neighbours_Å": {"Si81": "F112 1.58, F111 1.59, O57 1.60, O78 1.61", "O85": "H113 0.96, Si61 1.62", "F112": "Si81 1.58", "H113": "O85 0.96"}, "bader_charges_e": {"Si81": 3.37, "O85": -1.44, "F112": -0.86, "H113": 0.62, "sum over the atoms from the gas": -0.24}, "gap_eV": {"r²SCAN+rVV10": 6.64, "HSE06-D3(BJ)": 7.71}, "dipole_e_Å": -0.01}]}, "structures": {"about": "Positions in Å of the reacting groups and the atoms that hold them, with the vacuum along +z. The minima and saddles are r²SCAN+rVV10's. The slab is periodic in its plane, so two bonded atoms may be printed a cell apart.", "the path's start": "O57 5.34 11.16 11.68; Si61 7.41 14.09 11.84; O78 3.75 13.12 12.40; Si81 5.10 12.33 12.76; O85 6.34 13.38 12.86; F111 4.95 11.73 14.20; F112 6.03 15.12 14.89; H113 6.16 14.44 14.24", "the saddle": "O57 5.39 11.36 11.62; Si61 7.45 14.09 11.83; O78 3.66 13.06 12.43; Si81 4.97 12.28 12.93; O85 6.39 13.32 12.87; F111 4.73 11.08 13.96; F112 4.99 13.37 14.48; H113 5.98 13.72 13.85", "the path's end": "O57 5.36 11.18 11.75; Si61 7.48 14.22 11.80; O78 3.62 12.98 12.52; Si81 4.59 11.79 13.01; O85 6.37 13.64 12.83; F111 3.65 10.63 13.56; F112 5.35 12.08 14.36; H113 6.60 13.60 13.76"}, "run_times": ["r²SCAN+rVV10 relaxation, with the learned potential PET-MAD choosing the steps, 11 runs (111 to 113 atoms): 30 to 106 s each on 16 vCPUs (AMD EPYC, Intel Xeon).", "r²SCAN+rVV10 single point, with a search for lower electronic states, 14 runs (111 to 113 atoms): 40 to 156 s each on 16 vCPUs (AMD EPYC, Intel Xeon).", "search for the lowest product with the learned potential PET-MAD and D3(BJ) (113 atoms): 576 s on 16 vCPUs (AMD EPYC).", "search for the step's paths with the learned potential PET-MAD and D3(BJ) (113 atoms): 2,408 s on 16 vCPUs (AMD EPYC).", "starts for a second search with the learned potential PET-MAD and D3(BJ) (113 atoms): 373 s on 8 vCPUs (AMD EPYC).", "searches for saddles and their ends with a learned potential, and not DFT (113 atoms): 31 s on one shared H100.", "single points on a second search's paths with the learned potential PET-MAD and D3(BJ) (113 atoms): 95 s on 4 vCPUs (AMD EPYC).", "r²SCAN+rVV10 relaxation of a molecule in the DFT code, with the learned potential PET-MAD choosing the steps (2 atoms): 11 s on 8 vCPUs (AMD EPYC).", "r²SCAN+rVV10 single point of a molecule in the DFT code, with a search for lower electronic states (2 atoms): 17 s on 8 vCPUs (AMD EPYC).", "r²SCAN+rVV10 search for saddles and their ends in the DFT code, with the learned potential PET-MAD choosing the steps (113 atoms): 504 s on 16 vCPUs (AMD EPYC).", "first guesses at the step's saddles with the learned potential PET-MAD and D3(BJ) (113 atoms): 468 s on 16 vCPUs (AMD EPYC).", "relaxations with a learned potential, and not DFT (113 atoms): 56 s on one shared H100.", "checks of the proposed structures with the learned potential PET-MAD and D3(BJ) (113 atoms): 49 s on 8 vCPUs (AMD EPYC).", "rev-vdW-DF2 single point, with a search for lower electronic states, 2 runs (111 to 113 atoms): 38 s each on 16 vCPUs (AMD EPYC).", "RPBE single point, with a search for lower electronic states, 2 runs (111 to 113 atoms): 22 to 24 s each on 16 vCPUs (AMD EPYC).", "HSE06-D3(BJ) single point, with a search for lower electronic states (113 atoms): 18 s on one H100.", "ωB97M-V single point, with a search for lower electronic states, 2 runs (111 to 113 atoms): 23 to 25 s each on one H200.", "rev-vdW-DF2 single point of a molecule in the DFT code, with a search for lower electronic states (2 atoms): 9 s on 8 vCPUs (AMD EPYC).", "RPBE single point of a molecule in the DFT code, with a search for lower electronic states (2 atoms): 6 s on 8 vCPUs (AMD EPYC).", "HSE06-D3(BJ) single point of a molecule in the DFT code, with a search for lower electronic states (2 atoms): 12 s on 8 vCPUs (AMD EPYC).", "ωB97M-V single point of a molecule in the DFT code, with a search for lower electronic states (2 atoms): 30 s on 8 vCPUs (AMD EPYC).", "HSE06-D3(BJ) single point, with a search for lower electronic states (111 atoms): 13 s on one H200.", "rev-vdW-DF2 single points on 3 structures in the DFT code, with a search for lower electronic states (113 atoms): 89 s on 16 vCPUs (AMD EPYC).", "RPBE single points on 3 structures in the DFT code, with a search for lower electronic states (113 atoms): 75 s on 16 vCPUs (AMD EPYC).", "HSE06-D3(BJ) single points on 3 structures in the DFT code, with a search for lower electronic states (113 atoms): 51 s on one H100.", "ωB97M-V single points on 3 structures in the DFT code, with a search for lower electronic states (113 atoms): 84 s on one H200.", "r²SCAN+rVV10 force constants by finite differences in the DFT code, 4 runs (111 to 113 atoms): 231 to 311 s each on 16 vCPUs (AMD EPYC).", "r²SCAN+rVV10 force constants by finite differences in the DFT code (2 atoms): 25 s on 8 vCPUs (AMD EPYC).", "single points of a molecule or a capped cluster in HSE06-D3(BJ), ωB97M-V, r²SCAN+rVV10, in a triple-zeta basis, in the DFT code, 7 runs (2 to 13 atoms): 3 to 12 s each on 8 vCPUs (AMD EPYC, AMD EPYC 9755, Intel Xeon).", "CCSD(T) of a molecule or a capped cluster in a triple-zeta basis, with MP2 in a quadruple-zeta one, in the DFT code, 6 runs (11 to 13 atoms): 15 to 58 s each on 16 vCPUs (AMD EPYC, AMD EPYC 9755).", "CCSD(T) of a molecule or a capped cluster in a triple-zeta basis, with MP2 in a quadruple-zeta one, in the DFT code (2 atoms): 4 s on 8 vCPUs (AMD EPYC)."]}